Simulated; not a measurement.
{"formula": "Ba(SeH)F", "space_group": "Amm2", "property": "spin–orbit splittings at the band edges", "method": {"name": "r²SCAN with spin–orbit coupling", "program": "dft", "known_error": "In our tests on 11 semiconductors with no atom heavier than tellurium, r²SCAN's split-off energies were typically 5% under the measured ones (in Carrier and Wei, arXiv:cond-mat/0403409), while its gaps are usually too narrow, and its spin splittings have had only one test against measurement (Sakano et al., arXiv:1205.3005)."}, "notes": ["The bands, and so the gap, were made self-consistent with spin–orbit coupling, with no atom moved.", "The remaining notes are on the crystal's structure and ground state.", "The gap in r²SCAN is typically 20 to 30% too narrow, by our tests."], "structure": {"cell": {"a": 5.07, "b": 4.473, "c": 7.579}, "sites": [["Ba", "2a", 0, 0, 0], ["H", "2b", 0.5, 0, 0.4441], ["Se", "2b", 0.5, 0, 0.6382], ["F", "2a", 0, 0, 0.3323]], "relaxed_in": "r²SCAN", "starting_structure": "a calculated one from the Alexandria database"}, "values": {"r²SCAN_gap_without_the_coupling_eV": 3.22, "r²SCAN_gap_with_the_coupling_eV": 3.19, "valence_top_at": "Γ", "conduction_bottom_at": "Γ", "valence_spin_splitting_meV": 0, "valence_spin_splitting_coefficient_α_eV_Å": 0.05, "conduction_spin_splitting_meV": 0, "conduction_spin_splitting_coefficient_α_eV_Å": 0.17}, "ground_state": {"method": "r²SCAN", "program": "dft", "energy_above_hull_meV_per_atom": 28, "magnetic_order": "none"}, "notes_on_the_results": {"notes": ["Without the coupling, neither edge is a threefold level that lies clear of the other bands, so no split-off energy is given.", "Spins at the valence edge: the band's two branches lie within 1 meV of each other. Near Γ they part by 2αk, with a linear coefficient α of 0.05 eV Å along [0 1 0] and next to nothing across it. The spins keep mostly to one axis, along [1 0 0]. Their component along it makes up 100% of their squared length, with each direction of k weighted by its splitting squared. Rashba's pattern makes up 51% of the spins' squared length, with the same weights.", "Spins at the conduction edge: the band's two branches lie within 1 meV of each other. Near Γ they part by 2αk, with a linear coefficient α of 0.17 eV Å along [0 1 0] and next to nothing across it. The spins keep mostly to one axis, along [1 0 0]. Their component along it makes up 92% of their squared length, with each direction of k weighted by its splitting squared. Rashba's pattern makes up 77% of the spins' squared length, with the same weights."]}, "run_times": {"this_property": ["r²SCAN+SOC single point with band energies (4 atoms, 90 k-points, with a search for the band edges over many further k-points): 14 s on 16 vCPUs (Intel Xeon)."]}}